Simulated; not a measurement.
{"formula": "Ca8AuIn2", "space_group": "C2/m", "property": "electric field gradients and quadrupole couplings", "method": {"name": "r²SCAN", "program": "dft", "known_error": "In our tests on 74 crystals, 83 quadrupole couplings of various elements lay typically 10% from the measured ones, and within 25% four times in five, though small ones can be far off."}, "notes": ["The gradients are for atoms at rest. Vzz is the tensor's principal value of largest size. A coupling is the size of eQVzz/h, for the isotope's tabulated quadrupole moment Q (Stone, IAEA, INDC(NDS)-0833, 2021). A site's number counts its element's sites in the structure's order. The gradients are calculated with harder PAW data than usual, which can change the gradients at elements other than Au by about a tenth.", "Spin–orbit coupling is left out, which can move the gradients at and beside Au and In. In our tests it moved some heavy elements' by next to nothing, and Bi's in Bi₂Se₃ by over half."], "caution": "Some of these results are doubtful; see the notes after them.", "structure": {"cell": {"a": 18.897, "b": 5.417, "c": 7.351, "beta": 109}, "sites": [["Ca", "4i", 0.0963, 0, 0.4318], ["Ca", "4i", 0.1562, 0, 0.9538], ["Ca", "4i", 0.2936, 0, 0.7053], ["Ca", "4i", 0.4768, 0, 0.2099], ["Au", "2a", 0, 0, 0], ["In", "4i", 0.32, 0, 0.2958]], "relaxed_in": "r²SCAN", "starting_structure": "a calculated one from the Alexandria database"}, "values": {"sites": {"Ca1": {"Vzz_1e21_V_per_m2": -2.27, "asymmetry": 0.98, "isotope": "43Ca", "quadrupole_coupling_size_MHz": 2.24, "highest_NQR_line_MHz": 0.43}, "Ca2": {"Vzz_1e21_V_per_m2": -1.3, "asymmetry": 0.11, "isotope": "43Ca", "quadrupole_coupling_size_MHz": 1.28, "highest_NQR_line_MHz": 0.274}, "Ca3": {"Vzz_1e21_V_per_m2": 0.86, "asymmetry": 0.65, "isotope": "43Ca", "quadrupole_coupling_size_MHz": 0.849, "highest_NQR_line_MHz": 0.174}, "Ca4": {"Vzz_1e21_V_per_m2": 1.65, "asymmetry": 0.51, "isotope": "43Ca", "quadrupole_coupling_size_MHz": 1.63, "highest_NQR_line_MHz": 0.339}, "In": {"Vzz_1e21_V_per_m2": -8.71, "asymmetry": 0.44, "isotope": "115In", "quadrupole_coupling_size_MHz": 163, "highest_NQR_line_MHz": 26.7}}}, "ground_state": {"method": "r²SCAN", "program": "dft", "energy_above_hull_meV_per_atom": 30, "magnetic_order": "none"}, "notes_on_the_results": {"notes": ["At Au, a coarser mesh of k-points changes the gradient by 7%.", "By Löwdin's projections, Au's d orbitals hold 9.66 electrons, and dxy + dx²−y² − (dxz + dyz)/2 − dz² is +0.01, with z along the axis of Vzz. These counts move charge from anions to cations, so they compare only between sites with like neighbours, and to about 0.03 electron. A positive imbalance makes Vzz more positive, but uneven p orbitals, which aren't counted, often outweigh it.", "At Ca1, Ca2, Ca3, Ca4 and In, a coarser mesh of k-points may change the gradient by up to a quarter, or by 0.04 × 10²¹ V/m² where it is small.", "Where the asymmetry is near 1, Vzz's sign and axis say little."]}, "run_times": {"this_property": ["r²SCAN single point with electric field gradients, 2 runs (11 atoms, 800 eV cutoff): 34 s (240 k-points) and 80 s (576 k-points) on 16 vCPUs (AMD EPYC).", "r²SCAN single point (11 atoms, 240 k-points): 17 s on 16 vCPUs (AMD EPYC).", "Together these used 35 vCPU-minutes."]}}